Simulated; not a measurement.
{"formula": "Ca2V2O7", "space_group": "P-1", "property": "barrier to an ion's migration", "of": {"ion": "Ca", "charge": 2, "mechanism": "vacancy", "path": "the easiest"}, "method": {"name": "HSE06 in a supercell, on paths from nudged elastic bands in the learned potential PET-MAD", "program": "The DFT code, with UPET 0.3.1 and ASE 3.30 for the paths", "known_error": "In our tests on 21 barriers of charged defects in insulators, nearly all of them vacancies, HSE06 missed the measured one by 0.16 eV on average and was too low in 17, where r²SCAN missed by 0.13 eV."}, "notes": ["The barrier is the least energy, above the lowest form of one isolated vacancy, at which the hops that were found join into an endless path. The energy to make the vacancy, its binding to other defects, and zero-point motion are left out.", "The supercell has 88 atoms and repeats every 10.2 Å, with the crystal's lattice held. The vacancy is made by removing Ca²⁺, against a uniform background charge, so no polaron goes with it. The lattice is r²SCAN's, and HSE06's own could give another barrier. The potential has no notion of charge, so its own energies may be those of another charge.", "The potential's own figures and the size corrections come from structures that the learned potential PET-MAD relaxed and DFT didn't. The potential was trained on r²SCAN, and has no notion of charge.", "Each energy has its own size correction, for the strain between the defect and its periodic copies, which the potential finds in a cell of 264 atoms. By a sum over point charges, the charge's interaction with its copies makes the barrier too high by about 0.8 eV divided by the static permittivity, which wasn't calculated.", "HSE06 samples the supercell's whole zone with one special k-point.", "An element's sites are numbered in the order in which the structure lists them.", "The search follows a limited number of forms and hops, and can miss a lower path.", "Fixed settings of the search for hops, unless a run says otherwise: BFGS relaxes the defect's forms to 0.015 eV/Å or for 150 steps, whichever comes first. Each hop is first relaxed halfway along, in up to 5 of the roomiest ways past the atoms in between. Only hops that may bear on a barrier, and a few more, get a band, by one of those ways. Another way gets one only if its middle lies below that band's top, so a lower way can be missed. A band starts with 5 to 9 images between its ends, and has springs of 1 eV/Å² and the improved tangent. FIRE moves it to 0.3 eV/Å or for 25 steps, and then, with its top image climbing and looser limits for the others, to 0.04 eV/Å or for 80 steps. A band that passes a resting place is split there. A top image that hasn't settled is then moved on its own, by BFGS. A hop is given up if its ends relax to other places, if over 0.12 eV/Å is left on its top image, or if an atom jumps over 2.2 Å between images. In a larger cell BFGS relaxes each form and saddle to 0.01 eV/Å or for 110 steps, with a saddle kept from moving along its band. Any band still running 120 minutes into the search is stopped, and so is any relaxation at 180 minutes.", "Fixed settings of DFT's correction of a hop: it takes up to 10 quasi-Newton steps, which start from the potential's force constants and move no atom over 0.2 Å. They end once the next is predicted to change the energy by under 0.02 eV, or 0.06 after the last that is allowed, and that change is added. A saddle whose first forces reach 0.15 eV/Å (rms) is also tested by a step off it, if any step is left. HSE06 takes its own such steps after the semilocal functional's, from that one's geometry and force constants wherever it has settled the cell.", "The remaining notes are on the crystal's structure and ground state.", "In our tests on thirteen oxides of pentavalent V, the gap in r²SCAN was from 13% narrower than the measured one to 30% wider, and more often wider."], "values": {"barrier_eV": 1.24, "path_crosses_the_crystal": "along [110]", "hops_calculated_in_DFT": [{"between": "Ca1 and Ca1", "length_Å": 3.73, "saddle_above_the_lowest_form_eV": 1.05}, {"between": "Ca2 and Ca2", "length_Å": 3.64, "saddle_above_the_lowest_form_eV": 1.17}, {"between": "Ca1 and Ca2", "length_Å": 4.19, "saddle_above_the_lowest_form_eV": 1.24}, {"between": "Ca1 and Ca1", "length_Å": 3.69, "saddle_above_the_lowest_form_eV": 1.27}, {"between": "Ca1 and Ca2", "length_Å": 3.63, "saddle_above_the_lowest_form_eV": 1.39}], "neighbours_of_the_moving_ion": {"at_the_limiting_saddle": "4 O at 2.15 to 2.47 Å, 1 more O at 2.79 Å and 4 V at 2.97 to 3.43 Å", "nearest_other_atom_there": "O at 2.98 Å", "nearest_O_there_had_they_not_moved": "1.82 to 2.60 Å", "nearest_O_when_it_is_on_its_lattice_site": "7 at 2.31 to 2.50 Å"}, "size_correction_in_the_barrier_eV": -0.07, "by_the_learned_potential_alone": {"barrier_eV": 1.17, "energies_along_the_limiting_hop_without_size_correction_eV": [0.0, 0.34, 0.95, 1.24, 1.17, 0.98, 0.75, 0.46, 0.32], "limiting_hop_bows_by_Å": 0.3}}, "structure": {"cell": {"a": 6.662, "b": 6.943, "c": 7.023, "alpha": 85.81, "beta": 63.82, "gamma": 82.68}, "sites": [["Ca", "2i", 0.2361, 0.4482, 0.2375], ["Ca", "2i", 0.244, 0.841, 0.8292], ["V", "2i", 0.2246, 0.9493, 0.3447], ["V", "2i", 0.3021, 0.3334, 0.7338], ["O", "2i", 0.0384, 0.9044, 0.6299], ["O", "2i", 0.1403, 0.1807, 0.9213], ["O", "2i", 0.1555, 0.4464, 0.6037], ["O", "2i", 0.2546, 0.7862, 0.1711], ["O", "2i", 0.3643, 0.5061, 0.8604], ["O", "2i", 0.3885, 0.1295, 0.238], ["O", "2i", 0.4524, 0.8, 0.4364]], "relaxed_in": "r²SCAN", "starting_structure": "a calculated one from the Materials Project"}, "ground_state": {"method": "r²SCAN", "program": "dft", "energy_above_hull_meV_per_atom": 0, "magnetic_order": "none"}, "notes_on_the_results": {"notes": ["As the potential relaxes it, without DFT, the vacancy is lowest at Ca1. It is 0.29 eV higher at Ca2.", "For comparison, r²SCAN by the DFT code puts the limiting saddle 1.27 eV above the same form of the vacancy, with the same correction for the cell's size, where HSE06 has 1.24.", "On the vacancy as r²SCAN had relaxed it, HSE06 found forces of 0.51 eV/Å (rms), and took 1 step, which moved atoms by up to 0.08 Å. On the saddle as r²SCAN had relaxed it, HSE06 found forces of 0.51 eV/Å (rms), and took 1 step, which moved atoms by up to 0.08 Å.", "Of 14 candidate hops, the potential has a finished band for 5. Those with no finished band include one from Ca1 to Ca2, of 3.80 Å along [0 1 −1], whose roughly relaxed middle lies at 2.04 eV.", "HSE06's barrier was sought only for the easiest path. In the semilocal functional, the easiest path takes 1.27 eV, and joining hops into one network in all three directions takes 1.36 eV, by a calculation that rests partly on structures which only the potential relaxed.", "In the supercell the potential has 1.24 eV for the saddle that limits its own easiest path, and on the same structures, with no atom moved, a second potential, PET-OMat, has 1.19 eV."]}, "run_times": {"this_property": ["HSE06 single point, 21 runs: from 16 s (22 atoms, 18 k-points) to 69 s (87 atoms, 1 k-point, charged cell) on 16 vCPUs (AMD EPYC), summing to 21 min.", "r²SCAN single point, 13 runs: from 11 s (22 atoms, 18 k-points) to 33 s (87 atoms, 1 k-point, charged cell) on 4 vCPUs (AMD EPYC), summing to 6.0 min.", "The learned potential PET-MAD, relaxations and nudged elastic bands for a vacancy's hops, then single points of the smaller cell in PET-OMat (87 atoms, at least 5 paths, minima and saddles relaxed again with 263 atoms): 14 min on 16 vCPUs (AMD EPYC).", "The learned potential PET-MAD, finite-difference Hessian to precondition DFT's steps, 6 runs (87 atoms): 88 s to 1.8 min each on 4 vCPUs (AMD EPYC), summing to 10 min.", "Together these used 10 vCPU-hours."]}}